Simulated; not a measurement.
{"formula": "C14H10IN", "space_group": "Cc", "property": "spin–orbit splittings at the band edges", "method": {"name": "r²SCAN with spin–orbit coupling", "program": "dft", "known_error": "In our tests on 11 semiconductors with no atom heavier than tellurium, r²SCAN's split-off energies were typically 5% under the measured ones (in Carrier and Wei, arXiv:cond-mat/0403409), while its gaps are usually too narrow, and its spin splittings have had only one test against measurement (Sakano et al., arXiv:1205.3005)."}, "notes": ["The bands, and so the gap, were made self-consistent with spin–orbit coupling, with no atom moved.", "Coordinates of k are in the reciprocal axes of the conventional cell.", "The remaining notes are on the crystal's structure and ground state.", "In a crystal of molecules, the gap in r²SCAN+rVV10 was typically 35 to 45% narrower than by G₀W₀ in our tests."], "structure": {"cell": {"a": 6.982, "b": 20.277, "c": 8.184, "beta": 100.35}, "sites": [["C", "4a", 0, 0.0315, 0], ["C", "4a", 0.024, 0.1441, 0.6544], ["C", "4a", 0.0181, 0.1678, 0.4938], ["C", "4a", 0.0859, 0.0634, 0.1466], ["C", "4a", 0.1903, 0.419, 0.5254], ["C", "4a", 0.2697, 0.1009, 0.3815], ["C", "4a", 0.2766, 0.0624, 0.2449], ["C", "4a", 0.2713, 0.386, 0.67], ["C", "4a", 0.3031, 0.4598, 0.4415], ["C", "4a", 0.3716, 0.2314, 0.0637], ["C", "4a", 0.3784, 0.2545, 0.2245], ["C", "4a", 0.4422, 0.2701, 0.9475], ["C", "4a", 0.4549, 0.3165, 0.27], ["C", "4a", 0.4692, 0.3955, 0.7292], ["H", "4a", 0.0363, 0.413, 0.4763], ["H", "4a", 0.078, 0.0948, 0.6868], ["H", "4a", 0.0874, 0.0006, 0.9343], ["H", "4a", 0.1837, 0.3547, 0.7347], ["H", "4a", 0.2357, 0.4848, 0.3286], ["H", "4a", 0.3115, 0.1831, 0.0286], ["H", "4a", 0.3227, 0.2245, 0.3148], ["H", "4a", 0.4029, 0.0363, 0.22], ["H", "4a", 0.4379, 0.2527, 0.8216], ["H", "4a", 0.4573, 0.3348, 0.3947], ["N", "4a", 0.0851, 0.1275, 0.3736], ["I", "4a", 0.4984, 0.1209, 0.5728]], "relaxed_in": "r²SCAN+rVV10", "starting_structure": "a measured one from the Crystallography Open Database"}, "values": {"r²SCAN_gap_without_the_coupling_eV": 3.42, "r²SCAN_gap_with_the_coupling_eV": 3.41, "valence_top_at": "near k = (0.03, 0.03, −0.43)", "conduction_bottom_at": "near k = (0.47, 0.03, −0.44)", "valence_spin_splitting_meV": 3, "conduction_spin_splitting_meV": 4}, "ground_state": {"method": "r²SCAN+rVV10", "program": "dft", "energy_above_hull_meV_per_atom": 243, "magnetic_order": "none"}, "notes_on_the_results": {"notes": ["Without the coupling, neither edge is a threefold level that lies clear of the other bands, so no split-off energy is given.", "Spins at the valence edge: the band's two branches lie 2.6 meV apart. The edge lies 0.064 Å⁻¹ from the zone-boundary point k = (0, 0, 0.5), where time reversal makes them meet, and 5.1 meV higher than the band there. That is more than the splitting, so the edge has been moved by something else, and no linear coefficient describes it.", "Spins at the conduction edge: the band's two branches lie 4.1 meV apart. The edge lies 0.153 Å⁻¹ from the zone-boundary point k = (0.5, 0.5, −0.5), where time reversal makes them meet, and 2.9 meV lower than the band there. Near that point they part by 2αk, with α of 0.09 eV Å roughly along [2 0 3] and next to nothing across it. But the edge lies in a direction in which they part far less, so it has been moved by something else, and no linear coefficient describes it."]}, "run_times": {"this_property": ["r²SCAN single point, 2 runs (52 atoms): 7 s (20 k-points) and 19 s (80 k-points) on 16 vCPUs.", "r²SCAN single point with band energies, 3 runs (52 atoms, 20 k-points): from 19 s (bands at 48 k-points) to 36 s (bands at 25 k-points) on 16 vCPUs, summing to 76 s.", "r²SCAN+SOC single point with band energies (52 atoms, 20 k-points, with a search for the band edges over many further k-points): 86 s on 16 vCPUs (AMD EPYC).", "Together these used 50 vCPU-minutes."]}}